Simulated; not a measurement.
{"formula": "Ba4AlSbO8", "space_group": "Cmmm", "property": "refractive index and optical absorption", "method": {"name": "r²SCAN by independent particles, moved to HSE06's gap, without excitons, local fields, phonons or spin–orbit coupling", "program": "dft", "known_error": "In our tests on 54 crystals with direct gaps over 1.2 eV, it missed the refractive index measured below the gap by 3% on average, while Abbe numbers were about a quarter too high, and absorption near the edge was often only half the measured."}, "notes": ["If p, d or f levels of Sb form a band edge, spin–orbit coupling mixes them, which can brighten a weak or forbidden transition, though not one that parity forbids, and can shrink the spread between polarisations.", "The remaining notes are on the crystal's structure and ground state.", "The gap in r²SCAN is typically 20 to 30% too narrow, by our tests."], "structure": {"cell": {"a": 5.702, "b": 13.236, "c": 5.696}, "sites": [["Ba", "4i", 0, 0.3521, 0], ["Ba", "4j", 0, 0.1441, 0.5], ["Al", "2a", 0, 0, 0], ["Sb", "2c", 0.5, 0, 0.5], ["O", "4i", 0, 0.1434, 0], ["O", "4j", 0, 0.3487, 0.5], ["O", "8o", 0.2512, 0, 0.2513]], "relaxed_in": "r²SCAN", "starting_structure": "a calculated one, made by putting other elements into a structure from the Materials Project or the Crystallography Open Database and relaxing it with the learned potential PET-OMat"}, "values": {"refractive_index_at_long_wavelengths": 1.94, "electronic_permittivity": 3.75, "refractive_index_at_589_nm": 1.97, "refractive_index_at_589_nm_by_polarisation": {"along a": 1.97, "along b": 1.98, "along c": 1.96}, "birefringence_at_long_wavelengths": 0.014, "birefringence_at_589_nm": 0.016, "abbe_number": 39, "onset_of_direct_absorption_at_1_per_μm_eV": 4.66, "onset_above_band_gap_eV": 0.23, "onset_of_direct_absorption_at_10_per_μm_eV": 5.29, "direct_absorption_at_589_nm_per_μm": 0, "efficiency_of_an_ideal_solar_cell_0.5_μm_thick_by_direct_absorption_percent": 0.0}, "ground_state": {"method": "r²SCAN", "program": "dft", "energy_above_hull_meV_per_atom": 0, "magnetic_order": "none"}, "notes_on_the_results": {"notes": ["Every transition is moved up by 0.96 eV, which makes the least direct gap 4.49 eV, as in HSE06. The band gap in HSE06 is 4.43 eV, and without phonons nothing is absorbed between the two.", "The transition across r²SCAN's least direct gap, at Γ, is forbidden or nearly so: its Kane energy 2|p|²/m is under 0.01 eV. The first transition at that point whose mean Kane energy is 1 eV or more lies 0.13 eV higher.", "Some polarisation reaches 1 per μm at 4.62 eV, and at 4.89 eV all of them do, a spread of 0.27 eV. By axis, it is first reached at 4.66 eV along a, 4.89 eV along b and 4.62 eV along c.", "Up to 11 eV, the mean ε₂, smoothed, has peaks of 5.5 at 9.1 eV and 5.5 at 10.0 eV.", "The onsets share the error of HSE06's gap. In our tests on crystals other than halides to which it gave 4 to 6 eV, HSE06 missed 14 measured band gaps by 0.4 eV on average, nearly always too narrow, and 28 edges of absorption by as much, either way."]}, "run_times": {"this_property": ["HSE06 single point with band energies (14 atoms, 36 k-points, bands at 4 k-points): 16 s on 16 vCPUs (AMD EPYC).", "r²SCAN single point with independent-particle optics, 2 runs (14 atoms, 96 k-points): 13 s (1 k-point for the optics, 46 empty bands) and 10 min (66 empty bands) on 4 vCPUs (AMD EPYC).", "Together these used 46 vCPU-minutes."]}}